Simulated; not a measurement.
{"formula": "Y5RhS4", "space_group": "I4/mmm", "property": "orbital make-up of the electronic states", "method": {"name": "r²SCAN, with Löwdin's projections of the states", "program": "our DFT code", "known_error": "In our tests on 61 crystals, our DFT code and VASP agreed within 0.05 eV on a centre and 1 point on a share nine times in ten, but another choice of orbitals often changes a share by 10 to 60% of itself, and typically moves a centre by 0.1 eV, or by 0.3 for an early metal's d and 0.7 for a metal's p."}, "notes": ["Our DFT code projects the states on free atoms' orbitals, made orthogonal by Löwdin's method, and our own script averages over energy, so counts and shares are approximate.", "A shell's centre is the mean energy of the middle 80% of its filled states, over all its element's atoms, and its marks are the means around their 10% and 90% points. Its count includes its share of the bonds, so a formally empty shell has one too.", "Energies are from the Fermi level, and states are counted down to −12 eV, or −17 for Y 4d and S 3p. A shell may have gaps between its marks, so its centre is a mean and needn't be a level. Weight in a distant band can pull a mark far out, and the centre too.", "Densities of states are of both spins, and are converged to about 5%, except beside narrow peaks and in dips. Those at the Fermi level are averaged over about 0.1 eV, so beside a steep edge they take in its tail.", "The rest of the states lies in shells that aren't named, such as most elements' outer s, or in no orbital, as between the atoms. Most metals' empty p shells aren't projected on, so their neighbours' counts and shares take in part of that weight.", "The d shell of Y is wide enough to take in part of the neighbours' states, so its weight in the filled states and at the Fermi level can be too high."], "values": {"filled_shells": {"Y 4d": {"electrons_per_atom": 2.1, "centre_eV": null, "lower_mark_eV": null, "upper_mark_eV": -0.3}, "Rh 4d": {"electrons_per_atom": 8.5, "centre_eV": -2.5, "lower_mark_eV": -3.1, "upper_mark_eV": -1.7}, "S 3p": {"electrons_per_atom": 4.7, "centre_eV": -5.37, "lower_mark_eV": -6.5, "upper_mark_eV": -4.3}}, "states_at_the_fermi_level_per_eV_per_atom": 0.44, "mean_states_per_eV_per_atom_in_ranges_from_the_fermi_level": {"−1.5 to 0 eV": 0.3, "−0.3 to 0 eV": 0.46, "0 to 0.3 eV": 0.54, "0 to 1.5 eV": 0.56}, "shares_at_the_fermi_level_percent": {"Y 4d": 74, "Rh 4d": 5, "S 3p": 5, "the rest": 15}, "states_at_the_fermi_level_per_eV_per_atom_of_its_element": {"Y 4d": 0.65, "Rh 4d": 0.24, "S 3p": 0.058}}, "structure": {"cell": {"a": 3.926, "c": 28.065}, "sites": [["Y", "2a", 0, 0, 0], ["Y", "4e", 0, 0, 0.2031], ["Y", "4e", 0, 0, 0.4017], ["Rh", "2b", 0, 0, 0.5], ["S", "4e", 0, 0, 0.104], ["S", "4e", 0, 0, 0.302]], "relaxed_in": "r²SCAN", "starting_structure": "a calculated one from the Alexandria database"}, "ground_state": {"method": "r²SCAN", "program": "our DFT code", "energy_above_hull_meV_per_atom": 38, "magnetic_order": "none"}, "notes_on_the_results": {"notes": ["Part of Y 4d lies far down, among the s bands, which pull its lower mark down to −10.1 eV, and can pull its centre too, which comes out at −3.59 eV, so neither is given as a value.", "Within 1.5 eV of the Fermi level the density of states, per eV and atom and averaged over about 0.1 eV, is highest (0.66) at the upper end of that range. Within 1.5 eV of the Fermi level it is lowest (0.17) at −0.90 eV."]}, "run_times": {"this_property": ["Our DFT code, r²SCAN single point with density of states (10 atoms, 9×9×9 k-mesh, 17×17×17 k-mesh for the density of states): 34 s on 16 vCPUs (AMD EPYC)."]}}